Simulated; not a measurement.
{"material": "LuB2", "space_group": "P6/mmm (191)", "method": "Plane-wave PAW DFT in our DFT code, on a perfect, fully ordered crystal, which may really be disordered, or stable only at another pressure or temperature. The main method, r²SCAN, relaxed it at 0 K within its space group, and searched its primitive cell for a lower electronic or magnetic state. Its Fermi surface is in r²SCAN, PBEsol, LAK (the meta-GGA of Lebeda, Aschebrock and Kümmel), HSE06 and r²SCAN with spin–orbit coupling, all from that structure and any moments, with no further search. Spin–orbit coupling is left out unless it's named. The interpolated bands were cut into sheets at a row of energies, for a thermal mean at 295 K, and Chambers's formula was summed over the electrons' semiclassical orbits on them, without magnetic breakdown. Except in any section on phonons, the scattering isn't calculated. Every state is assumed to have either the same mean free path λ or the same relaxation time, whose size then cancels from the weak-field Hall coefficient.", "definitions": "The Hall tensor R is that of E = (R B) × J, and is negative for electrons. Its mean is a third of its trace. The Hall density is 1/|eR|, from that mean, and counts the carriers only for a single round pocket. ρλ is the resistivity times an equal path, and its mean is that of the mean conductivity. The Hall mobility is the size of the mean R over the mean resistivity, so in an anisotropic metal it mixes directions. It's left out where the anisotropy is extreme, or puts it above the mobility for every choice of axes. The ballistic conductance is per area of the named plane. x lies along a, y in the plane of a and b, and z at right angles to both.", "tests": "Our tests, as shares of a Hall tensor's largest component (or of 0.5e-10 m³/C, if that is more), for assumed scattering: in the main method, finer meshes and sheets moved about 4,000 metals' tensors at 0 K by a median 0.3%, about one in 100 by over 10%, and the worst by 56%. Our own sum over the triangles stands in for the orbits where the usual sheets failed, where ρλ differs over tenfold between directions, or where the tensors at 0 and 295 K lie very far apart. In PBEsol, VASP with BoltzTraP2 repeated 131 cells of up to 8 atoms within a median 2.5% for equal paths and 5% for equal times, though a tenth were over about 20% off, and the worst 73%. The finer settings moved the mean transverse magnetoresistance at 100 T nm by a median 0.3% of itself and up to 20%, where it's over 0.001%. HSE06's k-mesh is twice as coarse as the others', and neither it nor the phonons' meshes were tested.", "lab_check": "Our Hall coefficients missed their lab check, which was fixed beforehand for equal paths. In 15 nonmagnetic compounds at room temperature, two of them silicides and none an aluminide, the main method's differed from the measured ones by a median 59%, with one sign wrong, and 5 of 14 elements' signs were wrong too. For equal times the compounds' differed by 57%, with no sign wrong. With the phonons' own scattering they differed by 39%, with no sign wrong, in the 14 that gave a value. Most of the measurements are of films or were read off figures, and three doubtful ones were left out. Other studies of three of our worst misses, which we looked for only afterwards, differ from those used by up to tenfold and lie nearer to ours, so these figures may overstate our errors up to twofold.", "series": ["The B–Lu system: Hall coefficients", "Crystals in P6/mmm with 2 B and 1 X in the primitive cell: Hall coefficients"], "doubts": ["Some of these results are doubtful; see the notes after them."], "with_the_phonons'_scattering": {"method": "The linearised Boltzmann equation was solved at 295 K, at each functional's own 0 K lattice and without spin–orbit coupling, with harmonic phonons and their couplings from density-functional perturbation theory. It leaves out thermal expansion, anharmonicity, defects and all other scattering. The mean free path is ρλ over the resistivity, averaged over three axes.", "by_method": {"r²SCAN": {"Hall_coefficient_1e-10_m3_C": {"field along a": 0.643, "field along c": -0.668, "mean": 0.206}, "resistivity_uohm_cm": {"along a": 9.83, "along c": 10.0, "mean": 9.9}, "mean_free_path_nm": 11.1, "Hall_mobility_cm2_V_s": 2.1, "cell_lengths_A": [3.23, 3.23, 3.69]}, "PBEsol": {"Hall_coefficient_1e-10_m3_C": {"field along a": 0.656, "field along c": -0.069, "mean": 0.415}, "resistivity_uohm_cm": {"along a": 8.73, "along c": 9.85, "mean": 9.08}, "mean_free_path_nm": 11.1, "Hall_mobility_cm2_V_s": 4.6, "cell_lengths_A": [3.21, 3.21, 3.652]}, "RPBE": {"Hall_coefficient_1e-10_m3_C": {"field along a": 0.488, "field along c": -0.421, "mean": 0.185}, "resistivity_uohm_cm": {"along a": 10.0, "along c": 10.5, "mean": 10.2}, "mean_free_path_nm": 10.6, "Hall_mobility_cm2_V_s": 1.8, "cell_lengths_A": [3.257, 3.257, 3.727]}}, "the_resistivity's_lab_check": "This method missed its lab check. At room temperature the main method differed from the measured phonon-limited resistivities of 10 compounds by a factor of 1.6 on average (7 too low). Studies of one compound can differ by 70%. It differed from 16 less certain values, most of which include defects' resistance, by a factor of 1.9 on average (15 too low)."}, "Hall_coefficient_at_295_K_for_assumed_scattering_1e-10_m3_C": {"r²SCAN": {"equal_mean_free_paths": {"field along a": 0.414, "field along c": -0.593, "mean": 0.079}, "equal_relaxation_times": {"field along a": 0.821, "field along c": 0.012, "mean": 0.551}}, "PBEsol": {"equal_mean_free_paths": {"field along a": 0.196, "field along c": 0.075, "mean": 0.156}, "equal_relaxation_times": {"field along a": 0.741, "field along c": 0.299, "mean": 0.594}}, "LAK": {"equal_mean_free_paths": {"field along a": 0.37, "field along c": -0.842, "mean": -0.034}, "equal_relaxation_times": {"field along a": 0.732, "field along c": -0.304, "mean": 0.387}}, "HSE06": {"equal_mean_free_paths": {"field along a": 0.286, "field along c": -1.27, "mean": -0.233}, "equal_relaxation_times": {"field along a": 0.68, "field along c": -0.623, "mean": 0.245}}, "r²SCAN with spin–orbit coupling": {"equal_mean_free_paths": {"field along a": 0.403, "field along c": -0.577, "mean": 0.076}, "equal_relaxation_times": {"field along a": 0.821, "field along c": 0.009, "mean": 0.551}}}, "its_mean_for_equal_paths": {"sign": "The methods disagree on its sign.", "range_across_methods_1e-10_m3_C": 0.389, "as_percent_of_their_mean_size": 340.0, "equal_times_give_the_opposite_sign_in": ["HSE06"]}, "from_that_mean": {"r²SCAN": {"sign": "as of holes", "Hall_density_1e22_per_cm3": 79.5, "Hall_density_per_atom": 8.83, "Hall_mobility_for_each_nm_of_path_cm2_V_s": 0.0719}, "PBEsol": {"sign": "as of holes", "Hall_density_1e22_per_cm3": 40.1, "Hall_density_per_atom": 4.45, "Hall_mobility_for_each_nm_of_path_cm2_V_s": 0.153}, "r²SCAN with spin–orbit coupling": {"sign": "as of holes", "Hall_density_1e22_per_cm3": 81.6, "Hall_density_per_atom": 9.07, "Hall_mobility_for_each_nm_of_path_cm2_V_s": 0.0702}}, "by_band_in_r²SCAN_for_equal_paths": {"about": "The bands near the Fermi level, upwards in energy, but for those with next to no part. Two that a screw axis sticks together on a face of the zone count as one.", "bands": [{"percent_of_the_conductivity": 2.2, "part_of_the_mean_Hall_coefficient_1e-10_m3_C": 0.235}, {"percent_of_the_conductivity": 2.8, "part_of_the_mean_Hall_coefficient_1e-10_m3_C": 0.264}, {"percent_of_the_conductivity": 95.0, "part_of_the_mean_Hall_coefficient_1e-10_m3_C": -0.421}]}, "magnetoresistance": {"about": "The rise of the resistivity in a field, in % and to no finer than 0.001, for equal paths. It depends only on the field times the path. A mean is over fields and currents along x, y and z. These values have no lab check.", "transverse_mean": {"r²SCAN": {"100 T nm": 0.31, "1000 T nm": 17.0}, "PBEsol": {"100 T nm": 0.31, "1000 T nm": 17.0}, "LAK": {"100 T nm": 0.31, "1000 T nm": 17.0}, "HSE06": {"100 T nm": 0.3, "1000 T nm": 16.0}, "r²SCAN with spin–orbit coupling": {"100 T nm": 0.31, "1000 T nm": 18.0}}, "longitudinal_mean": {"r²SCAN": {"100 T nm": 0.099, "1000 T nm": 6.3}, "PBEsol": {"100 T nm": 0.15, "1000 T nm": 8.2}, "LAK": {"100 T nm": 0.095, "1000 T nm": 6.2}, "HSE06": {"100 T nm": 0.09, "1000 T nm": 6.1}, "r²SCAN with spin–orbit coupling": {"100 T nm": 0.1, "1000 T nm": 6.4}}, "in_r²SCAN_at_100_T_nm": {"field along x": {"current along x": 0.11, "current along y": 0.18, "current along z": 0.27}, "field along y": {"current along x": 0.18, "current along y": 0.1, "current along z": 0.27}, "field along z": {"current along x": 0.48, "current along y": 0.48, "current along z": 0.085}}}, "Fermi_surface": {"r²SCAN": {"rho_lambda_1e-16_ohm_m2": {"along a": 10.3, "along c": 12.4, "mean": 10.9}, "mean_speed_1e5_m_s": 7.61, "ballistic_conductance_1e15_S_m2": {"(0001)": 0.618, "(10-10)": 0.705, "(11-20)": 0.702, "(10-11)": 0.69}}, "PBEsol": {"rho_lambda_1e-16_ohm_m2": {"along a": 9.61, "along c": 11.7, "mean": 10.2}, "mean_speed_1e5_m_s": 7.11, "ballistic_conductance_1e15_S_m2": {"(0001)": 0.649, "(10-10)": 0.753, "(11-20)": 0.75, "(10-11)": 0.741}}, "LAK": {"rho_lambda_1e-16_ohm_m2": {"along a": 10.7, "along c": 12.6, "mean": 11.3}, "mean_speed_1e5_m_s": 7.77, "ballistic_conductance_1e15_S_m2": {"(0001)": 0.608, "(10-10)": 0.681, "(11-20)": 0.678, "(10-11)": 0.668}}, "HSE06": {"rho_lambda_1e-16_ohm_m2": {"along a": 11.3, "along c": 12.9, "mean": 11.8}, "mean_speed_1e5_m_s": 8.52, "ballistic_conductance_1e15_S_m2": {"(0001)": 0.596, "(10-10)": 0.651, "(11-20)": 0.647, "(10-11)": 0.639}}, "r²SCAN with spin–orbit coupling": {"rho_lambda_1e-16_ohm_m2": {"along a": 10.3, "along c": 12.4, "mean": 10.9}, "mean_speed_1e5_m_s": 7.59, "ballistic_conductance_1e15_S_m2": {"(0001)": 0.62, "(10-10)": 0.708, "(11-20)": 0.705, "(10-11)": 0.693}}}, "at_0_K": {"Hall_coefficient_1e-10_m3_C": {"r²SCAN": {"equal_mean_free_paths": {"field along a": 0.435, "field along c": -0.622, "mean": 0.083}, "equal_relaxation_times": {"field along a": 0.82, "field along c": -0.004, "mean": 0.545}}}, "largest_change_of_a_component_with_finer_meshes_and_sheets_in_r²SCAN": {"equal_mean_free_paths": {"1e-10_m3_C": 0.002, "percent_of_the_largest_component": 0.3}, "equal_relaxation_times": {"1e-10_m3_C": 0.002, "percent_of_the_largest_component": 0.2}}}, "copper_calculated_likewise": {"Hall_coefficient_at_295_K_1e-10_m3_C": {"with_the_phonons'_scattering": {"r²SCAN": -0.399, "PBEsol": -0.389, "RPBE": -0.477}, "equal_mean_free_paths": {"r²SCAN": -0.357, "PBEsol": -0.358, "LAK": -0.35, "HSE06": -0.375}, "equal_relaxation_times": {"r²SCAN": -0.452, "PBEsol": -0.453, "LAK": -0.444, "HSE06": -0.472}}, "transverse_magnetoresistance_at_100_T_nm_percent": {"r²SCAN": 0.027, "PBEsol": 0.027, "LAK": 0.027, "HSE06": 0.028}}, "structure_in_r²SCAN": {"conventional_cell": {"lengths_A": [3.2298, 3.2298, 3.6899], "angles_deg": [90.0, 90.0, 120.0]}, "primitive_vectors_A": [[3.2298, 0.0, 0.0], [-1.6149, 2.7971, 0.0], [0.0, 0.0, 3.6899]], "fractional_sites": [["Lu", 0.0, 0.0, 0.0], ["B", 0.3333, 0.6667, 0.5], ["B", 0.6667, 0.3333, 0.5]]}, "notes_on_the_results": {"doubts": ["In r²SCAN its bands' parts of the mean Hall coefficient for equal paths nearly cancel, so unequal scattering could change even its sign."]}, "run_times": ["r²SCAN relaxation of the crystal, with a search for lower electronic states, in our DFT code (3 atoms): 39 s on 32 vCPUs (Intel Xeon).", "r²SCAN Fermi sheets at 295 K, with their orbits in a magnetic field, in our DFT code (3 atoms): 59 s on 16 vCPUs (Intel Xeon).", "r²SCAN Fermi sheets at 0 K, with their orbits in a magnetic field, in our DFT code, 2 runs (3 atoms): 9 to 18 s each on 16 vCPUs (AMD EPYC 9755, Intel Xeon).", "PBEsol Fermi sheets at 295 K, with their orbits in a magnetic field, in our DFT code (3 atoms): 41 s on 16 vCPUs (Intel Xeon).", "LAK Fermi sheets at 295 K, with their orbits in a magnetic field, in our DFT code (3 atoms): 15 s on 16 vCPUs (AMD EPYC).", "HSE06 Fermi sheets at 295 K, with their orbits in a magnetic field, in our DFT code (3 atoms): 46 s on 16 vCPUs (AMD EPYC 9755).", "r²SCAN with spin–orbit coupling Fermi sheets at 295 K, with their orbits in a magnetic field, in our DFT code (3 atoms): 69 s on 16 vCPUs (Intel Xeon).", "r²SCAN phonons and their Hall coefficient, in our DFT code (3 atoms): 412 s on 32 vCPUs (AMD EPYC).", "PBEsol relaxation of the crystal, with a search for lower electronic states, in our DFT code (3 atoms): 26 s on 32 vCPUs (AMD EPYC 9755).", "PBEsol phonons and their Hall coefficient, in our DFT code (3 atoms): 910 s on 32 vCPUs (Intel Xeon).", "RPBE relaxation of the crystal, with a search for lower electronic states, in our DFT code (3 atoms): 39 s on 32 vCPUs (AMD EPYC 9755).", "RPBE phonons and their Hall coefficient, in our DFT code (3 atoms): 799 s on 32 vCPUs (Intel Xeon)."]}